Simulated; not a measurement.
{"material": "amorphous Sb₄₈Ge₁₆Se₂₉S₇", "family": "selector and phase-change alloys", "design": {"base": "Sb", "second": "Ge", "second_percent": 16, "third": "S", "third_percent": 7, "fourth": "Se", "fourth_percent": 29}, "nominal_atomic_percent": {"Ge": 16.0, "S": 7.0, "Sb": 48.0, "Se": 29.0}, "method": "One cell of this glass, which learned potentials quenched from the melt and DFT then relaxed. One cell's values scatter about the glass's. The melts were cooled under a load, which was chosen to bring six trial glasses near their measured densities. So fast a quench leaves more disorder than a real glass has, and the composition may really crystallise or unmix. VASP then calculated the cells in r²SCAN+rVV10 at one k-point, without spin. A cell counts as relaxed if no force is over 0.15 eV/Å. A learned potential proposes how the ions follow a strain or a field, and directions in which it slides are pinned. That can leave one cell's modulus a fifth too high. The moduli are Voigt's averages, an upper bound. Neighbours are counted within 0.4 Å of the sum of their covalent radii but not across four-membered rings, and their means are over the atoms. The mean bond length averages each kind of bond's median. The formation energy is from the elements' crystals and molecules, whose runs had their own cutoff and k-meshes, with no correction. The electrons' responses are plain r²SCAN's. The spectrum is of independent electrons on a finer mesh, with the empty bands raised by HSE06's shift. Tauc's line is fitted where α is 100,000 to 400,000 per cm. The index is at 1550 nm, from that spectrum alone. The index leaves out the defects' absorption, below the Tauc gap or under 0.25 eV in r²SCAN. A nearly gapless cell's index can be a fifth from the others'.", "check_against_measurements": {"summary": "Against measurements on chalcogenide films and glasses, this method's mean error, and its root-mean-square error in a change, were: density 3% low and 4% (32 cases, and 1 with no value); Young's modulus 14% low and 20% (32 cases); index 7% high and 11% (18 cases); dielectric constant κ 4% high and 24% (8 cases, and 2 with no value); Tauc gap 22% low and 29% (27 cases). Over amorphous materials of all sorts, they were 1% high and 2% for 50 bond lengths, and 1% high and 13% for 53 coordination numbers. Between like materials the Tauc gap did no better than predicting no change. There were too few cases to judge dielectric constant κ. No formation energy or thermal conductivity was compared.", "properties": {"density": {"bar": "met", "least_change_taken_as_resolved": "10%"}, "Young's modulus": {"bar": "missed, with an error in a change of 20%, against a bar of 13% and 44% for predicting no change", "least_change_taken_as_resolved": "22%"}, "refractive index": {"bar": "missed, with an error in a change of 11%, against a bar of 3.5% and 22% for predicting no change", "least_change_taken_as_resolved": "13%"}, "mean bond length": {"bar": "missed, with an error in a change of 2.7% among films, against a bar of 2% and 22% for predicting no change", "least_change_taken_as_resolved": "4%"}, "mean coordination number": {"bar": "missed, with an error in a change of 13% (15% among films), against a bar of 10% and 69% for predicting no change", "least_change_taken_as_resolved": "17%"}}, "failed": {"Tauc gap, between like materials": "an error in a change of 29%, against a bar of 9% and 24% for predicting no change"}}, "atoms_in_the_cell": {"Ge": 16, "S": 7, "Sb": 48, "Se": 29}, "density_g_per_cm3": 5.144, "youngs_modulus_gpa": 19.425, "mean_coordination": 2.92, "mean_bond_length_angstrom": 2.661, "formation_energy_ev_per_atom": -0.051, "refractive_index": 4.345, "tauc_gap_ev": 0.713, "bulk_modulus_gpa": 18.118, "shear_modulus_gpa": 7.351, "electronic_dielectric_constant": 14.931, "hse06_gap_between_levels_at_gamma_ev": 0.854, "failures": [], "structure_from_the_learned_potential": {"cubic_cell_side_angstrom": 14.344, "positions_angstrom": {"Ge": [[12.963, 8.755, 1.921], [10.574, 2.732, 7.464], [6.932, 12.859, 4.855], [13.139, 5.871, 3.931], [10.533, 7.456, 0.561], [1.524, 12.844, 6.83], [6.072, 9.186, 4.027], [13.473, 13.369, 7.238], [12.275, 8.03, 11.324], [10.827, 10.799, 13.441], [5.569, 7.641, 0.977], [13.739, 9.962, 11.755], [5.028, 5.974, 4.144], [14.127, 12.659, 3.873], [7.473, 9.901, 7.193], [1.86, 2.462, 11.892]], "S": [[6.434, 7.327, 5.246], [5.528, 3.928, 4.907], [9.72, 5.296, 0.4], [11.845, 7.684, 3.575], [3.679, 10.44, 11.011], [12.928, 7.325, 0.257], [12.328, 11.692, 12.029]], "Sb": [[2.403, 11.709, 12.675], [1.157, 5.862, 2.642], [10.344, 0.133, 12.462], [3.407, 2.905, 5.542], [1.92, 7.06, 8.798], [9.827, 4.39, 12.474], [5.297, 4.819, 12.956], [10.903, 0.182, 1.005], [13.874, 10.158, 4.895], [13.301, 4.044, 0.006], [13.164, 5.834, 6.582], [7.7, 1.708, 9.854], [2.653, 7.046, 4.783], [10.733, 11.819, 5.342], [1.942, 14.079, 4.486], [1.804, 4.334, 13.77], [10.455, 0.586, 9.0], [7.422, 4.43, 9.002], [4.064, 5.764, 10.507], [11.572, 3.697, 3.632], [1.181, 0.296, 0.625], [0.322, 0.344, 12.158], [13.259, 1.777, 1.717], [6.859, 14.021, 1.195], [8.523, 12.307, 2.821], [5.561, 8.23, 9.93], [12.542, 2.287, 12.241], [5.697, 12.471, 8.916], [7.551, 5.947, 11.52], [1.44, 3.11, 3.432], [8.663, 1.899, 1.55], [3.048, 2.426, 1.165], [5.811, 10.844, 12.223], [6.041, 0.75, 7.728], [10.289, 6.54, 6.851], [1.807, 5.091, 6.657], [3.854, 12.42, 3.264], [8.223, 2.066, 12.94], [12.877, 2.978, 6.105], [13.138, 4.053, 9.976], [5.488, 0.387, 3.661], [8.367, 9.418, 2.682], [8.365, 2.951, 6.014], [13.92, 8.839, 8.002], [8.844, 13.602, 6.611], [11.501, 10.94, 1.728], [3.492, 1.596, 8.781], [5.177, 11.053, 5.693]], "Se": [[6.043, 5.562, 1.988], [0.498, 10.576, 9.768], [13.301, 0.563, 8.975], [10.302, 4.738, 8.821], [11.543, 8.362, 9.119], [4.235, 7.216, 13.446], [7.371, 8.963, 0.261], [9.363, 1.124, 4.492], [0.777, 9.277, 2.76], [7.766, 7.898, 8.588], [2.637, 13.287, 8.864], [0.948, 9.701, 13.507], [4.251, 8.875, 2.506], [1.334, 3.641, 9.852], [13.616, 6.104, 11.582], [10.208, 8.502, 12.497], [9.366, 9.546, 5.688], [8.905, 12.099, 13.123], [4.373, 11.473, 14.322], [3.881, 8.486, 7.909], [6.078, 13.298, 11.336], [12.043, 11.506, 7.629], [4.057, 1.697, 11.353], [9.432, 5.06, 4.756], [12.626, 14.194, 5.064], [13.642, 12.434, 1.54], [8.305, 11.72, 8.637], [1.719, 10.49, 6.317], [4.732, 4.315, 8.519]]}}, "structure_relaxed_by_dft": {"cubic_cell_side_angstrom": 14.539, "positions_angstrom": {"Ge": [[13.095, 8.933, 2.117], [10.697, 2.658, 7.374], [6.85, 13.017, 4.872], [13.286, 5.927, 3.967], [10.767, 7.641, 0.575], [1.477, 13.057, 7.008], [6.137, 9.268, 4.023], [13.594, 13.593, 7.386], [12.658, 8.237, 11.631], [11.086, 11.025, 13.607], [5.612, 7.646, 0.992], [14.031, 10.249, 11.897], [5.007, 6.025, 4.237], [14.347, 12.866, 4.01], [7.515, 10.037, 7.201], [1.878, 2.512, 12.016]], "S": [[6.538, 7.363, 5.193], [5.419, 3.995, 5.118], [9.945, 5.465, 0.34], [11.942, 7.728, 3.663], [3.795, 10.515, 11.159], [13.19, 7.616, 0.354], [12.509, 11.9, 12.114]], "Sb": [[2.591, 12.036, 12.714], [1.154, 5.946, 2.72], [10.522, 0.189, 12.762], [3.266, 3.046, 5.759], [1.902, 7.134, 8.992], [10.012, 4.482, 12.639], [5.586, 4.882, 13.059], [11.081, 0.197, 1.094], [14.016, 10.397, 5.114], [13.542, 4.127, 0.06], [13.259, 5.856, 6.637], [7.742, 1.672, 9.954], [2.666, 7.211, 4.809], [10.853, 11.947, 5.435], [2.019, 14.251, 4.639], [1.855, 4.367, 13.967], [10.409, 0.514, 8.912], [7.556, 4.386, 8.967], [4.108, 5.688, 10.694], [11.768, 3.692, 3.589], [1.177, 0.305, 0.625], [0.282, 0.445, 12.394], [13.444, 1.806, 1.739], [7.015, 14.27, 1.199], [8.557, 12.502, 2.892], [5.563, 8.228, 10.042], [12.739, 2.485, 12.411], [5.738, 12.623, 9.043], [7.734, 5.915, 11.476], [1.463, 3.183, 3.461], [8.855, 1.989, 1.548], [3.085, 2.453, 1.165], [5.901, 10.913, 12.378], [6.068, 0.718, 7.824], [10.361, 6.445, 6.875], [1.722, 5.332, 6.713], [3.858, 12.595, 3.273], [8.371, 2.135, 13.203], [13.045, 2.995, 6.082], [13.436, 4.526, 10.356], [5.487, 0.394, 3.581], [8.459, 9.599, 2.705], [8.475, 2.931, 5.934], [14.17, 8.846, 8.099], [8.888, 13.729, 6.634], [11.651, 11.154, 1.775], [3.526, 1.526, 8.951], [5.22, 11.089, 5.745]], "Se": [[5.807, 5.507, 2.005], [0.544, 10.674, 9.836], [13.352, 0.647, 9.062], [10.47, 4.634, 8.797], [11.952, 8.187, 9.395], [4.496, 7.279, 13.488], [7.486, 8.947, 0.338], [9.521, 1.008, 4.537], [0.713, 9.405, 3.002], [7.722, 8.016, 8.565], [2.617, 13.444, 9.058], [1.02, 10.168, 13.681], [4.327, 9.0, 2.459], [1.243, 3.579, 9.926], [14.046, 6.365, 12.139], [10.52, 8.711, 12.72], [9.486, 9.697, 5.788], [9.139, 12.325, 13.269], [4.48, 11.685, 14.452], [3.883, 8.48, 8.003], [6.192, 13.39, 11.453], [12.169, 11.678, 7.717], [4.059, 1.625, 11.528], [9.585, 5.048, 4.736], [12.777, 14.366, 5.178], [13.887, 12.573, 1.671], [8.315, 11.828, 8.678], [1.694, 10.683, 6.499], [4.852, 4.294, 8.693]]}}, "run_times": ["melt and quench on a learned NEP in LAMMPS, and an anneal on PET-MAD-S 1.6, 6 runs (100 atoms): 1,068 to 1,305 s each on 4 vCPUs (AMD EPYC).", "r²SCAN+rVV10 relaxation in VASP, 6 runs (100 atoms): 827 to 1,271 s each on 16 vCPUs (AMD EPYC).", "r²SCAN response to a field in VASP, with no result, 3 runs: 97 to 7,192 s each on 16 vCPUs (AMD EPYC, Intel Xeon).", "r²SCAN+rVV10 elastic constants in VASP, 6 runs (100 atoms): 1,158 to 2,014 s each on 16 vCPUs (AMD EPYC, Intel Xeon).", "HSE06 levels in VASP, 4 runs (100 atoms): 166 to 199 s each on 16 vCPUs (AMD EPYC, Intel Xeon).", "r²SCAN optical spectrum in VASP, 4 runs (100 atoms): 432 to 1,645 s each on 16 vCPUs (AMD EPYC, Intel Xeon).", "r²SCAN response to a field in VASP (100 atoms): 2,673 s on 16 vCPUs (AMD EPYC).", "r²SCAN+rVV10 force constants in VASP (100 atoms): 581 s on 16 vCPUs (Intel Xeon)."]}